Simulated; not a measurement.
{"material": "amorphous Sn₅₈Zn₂₇W₁₅ oxide", "nominal_atomic_percent": {"O": 65.28, "Sn": 20.14, "W": 5.21, "Zn": 9.38}, "how_its_cells_were_made": "The learned potential PET-MAD-S 1.6 cooled 6 melts of about 99 atoms (starting temperature 3200 to 3400 K) at 70 to 76 K/ps, with its pressure corrected to DFT's, to 45% of their starting temperature, and then to 300 K in a few ps. VASP, in r²SCAN+rVV10 without spin, then relaxed each glass's atoms and volume at 0 K. Springs kept the hot anions from pairing. So fast a quench leaves more disorder than a real glass has, and the composition may really crystallise or unmix.", "cell": "Number 2 of 6. One cell's values scatter about the glass's.", "atoms_in_the_cell": {"O": 65, "Sn": 20, "W": 5, "Zn": 10}, "structure": {"method": "A learned potential's quench, last relaxed in r²SCAN+rVV10 by our DFT code.", "cubic_cell_side_angstrom": 10.885, "positions_angstrom": {"O": [[7.45, 1.79, 10.06], [10.51, 1.13, 4.94], [7.26, 6.48, 1.15], [9.31, 0.24, 2.77], [5.9, 9.18, 7.12], [7.27, 6.99, 9.17], [5.01, 0.56, 5.98], [10.78, 2.51, 10.27], [9.55, 6.92, 4.6], [1.18, 6.03, 3.48], [5.22, 2.38, 3.1], [7.32, 4.78, 2.91], [6.7, 4.05, 0.35], [5.74, 6.73, 6.61], [9.38, 7.81, 7.65], [0.36, 8.98, 4.16], [2.02, 1.82, 6.5], [0.79, 4.32, 6.49], [2.44, 0.52, 3.91], [0.95, 8.59, 9.36], [10.24, 10.88, 10.29], [10.41, 10.18, 7.27], [9.01, 8.54, 2.01], [6.22, 9.83, 4.06], [0.86, 7.91, 1.47], [2.3, 10.11, 7.06], [9.85, 5.45, 2.08], [8.67, 2.97, 1.66], [1.05, 7.42, 6.45], [4.94, 5.74, 9.14], [4.49, 3.35, 10.11], [0.13, 2.43, 2.55], [7.83, 1.59, 4.88], [4.47, 5.34, 1.05], [9.54, 3.89, 4.53], [8.97, 5.25, 6.81], [6.76, 4.19, 5.48], [0.85, 10.64, 1.6], [4.36, 3.21, 5.83], [3.49, 7.91, 8.11], [2.45, 4.5, 8.88], [5.62, 2.04, 8.15], [9.62, 7.49, 10.32], [8.09, 9.63, 9.78], [0.15, 5.77, 8.96], [5.52, 8.31, 10.38], [3.81, 8.16, 4.83], [3.05, 5.49, 6.14], [6.8, 6.93, 4.17], [8.71, 9.57, 5.3], [1.28, 4.96, 0.63], [7.2, 4.2, 8.6], [7.54, 0.29, 7.6], [6.6, 9.5, 1.3], [3.26, 9.32, 0.03], [2.48, 2.22, 1.03], [4.54, 7.82, 2.2], [2.71, 6.64, 10.3], [4.45, 5.53, 3.87], [2.38, 3.45, 3.6], [1.87, 0.55, 9.32], [4.65, 10.55, 8.89], [4.29, 10.78, 1.91], [9.02, 4.91, 10.41], [9.79, 1.89, 7.51]], "Sn": [[1.07, 1.11, 0.16], [2.38, 3.49, 5.61], [8.91, 6.04, 8.63], [0.52, 0.03, 3.52], [9.22, 2.17, 3.49], [9.9, 9.23, 9.05], [10.5, 7.35, 2.86], [5.48, 7.64, 8.45], [3.5, 1.72, 2.63], [8.19, 5.4, 4.81], [5.76, 6.1, 2.51], [10.21, 8.38, 5.92], [2.72, 9.62, 9.01], [0.86, 4.29, 2.47], [5.03, 5.08, 5.75], [8.98, 0.48, 6.19], [7.6, 8.14, 0.07], [5.78, 8.37, 5.21], [0.75, 6.97, 10.67], [1.6, 5.83, 7.52]], "W": [[5.72, 0.29, 7.59], [4.76, 9.26, 1.11], [8.27, 4.64, 1.17], [6.32, 3.1, 9.63], [3.76, 5.14, 10.28]], "Zn": [[2.89, 6.73, 3.91], [9.26, 1.59, 9.45], [0.84, 0.86, 7.62], [3.08, 0.41, 5.75], [7.93, 9.71, 3.32], [9.9, 3.55, 6.51], [5.99, 2.33, 4.81], [2.72, 8.41, 6.31], [9.78, 10.11, 1.12], [0.79, 4.03, 9.83]]}}, "density": {"method": "The volume that VASP's r²SCAN+rVV10 gave after the learned potential's quench.", "known_error": "It was 4% from the measured density (root mean square) in 45 oxide glasses and dense films.", "g_per_cm3": 6.42}, "thermal_conductivity": {"method": "Calculated by the harmonic theory of Allen and Feldman, in r²SCAN+rVV10 without spin, by our plane-wave PAW DFT code. That relaxed the cell's atoms again at its volume, to 0.003 eV/Å, and found its force constants by perturbation theory, at 500 eV and Γ. They were interpolated to 4×4×4 wavevectors, with the long-ranged forces of the Born charges. A mode's diffusivity sums its couplings to the others by the heat flux, and we gave that sum's delta function a Gaussian's standard deviation of 1.1 meV, which is four spacings of the lower half of the modes. The modes have Bose–Einstein statistics, and the structure is frozen at every temperature. Anharmonicity, the long free paths of sound waves, any electrons' heat and a film's interfaces are left out.", "known_error": "It usually reads low, and it failed its check on films. For about 55 bulk oxide glasses at room temperature, it gave a median 0.8 of the measured value, and 0.65 to 1.1 for eight in ten. About a quarter of those were measured as diffusivities, which we multiplied by our own heat capacities. For 19 oxide and nitride films the median was 0.8 too, but that range was 0.5 to 1.6, and it predicted the changes between one laboratory's films no better than assuming none. In–Zn and In–Ga–Zn oxides read 0.45 to 0.75, and no oxide of Hf or Zr could be checked. Other temperatures are nearly unchecked, and the cold values can be much lower still, as Si₃N₄'s was at 100 K.", "at_300_k_w_per_m_k": 0.681, "along_x_y_and_z_at_300_k_w_per_m_k": [0.664, 0.677, 0.703], "by_temperature_w_per_m_k": {"100 K": 0.387, "150 K": 0.505, "200 K": 0.585, "250 K": 0.641, "300 K": 0.681, "400 K": 0.731, "500 K": 0.759, "600 K": 0.776}}, "dielectric_response": {"method": "Perturbation theory in r²SCAN+rVV10 by our DFT code, on a shifted 2×2×2 mesh, with the ions' part from the harmonic modes at Γ. One soft mode can dominate that part in a cell.", "known_error": "These weren't themselves checked against measurements. In 356 oxide cells both constants were a median 2% above those of a method in VASP, whose static constant erred by about 25% against measured oxides. That one was 1.6 to 1.8 times too high for five of nine films with much La or Zr, and only 0.4 to 0.6 of the four highest measured constants, those of Nb₂O₅, SrTa₂O₆, LaLuO₃ and a bismuth borate.", "electronic_dielectric_constant": 4.25, "static_dielectric_constant": 18.6, "mean_born_charges_e": {"O": -2.09, "Sn": 4.16, "W": 6.05, "Zn": 2.21}}, "run_times": ["r²SCAN+rVV10 relaxation, perturbation theory with a field and Allen–Feldman sums in our DFT code (100 atoms): 725 s on 16 vCPUs (AMD EPYC)."]}